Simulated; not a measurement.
{"material": "P4/nmm ZrSiS(001) on R-3m Y₂C(10-14)", "family": "joints between two conductors", "design": {"substrate": "Y2C", "film": "ZrSiS", "fit": 1}, "method": "One abrupt interface between two stoichiometric slabs in vacuum, at 0 K, with the film strained to the substrate. Indices are on the axes of each space group's standard setting. Each crystal was relaxed beforehand in r²SCAN+rVV10 in VASP. The learned potential PET-MAD ranked its faces and endings, and with D3 chose the arrangement, and but for magnetic metals and some other magnets set the film's thinning and inner displacements and each slab's far face, which DFT holds as they are. r²SCAN+rVV10 in our DFT code (PAW, 480 eV, dipole correction) relaxed up to 6 Å on each side of the interface, and the same atoms of each slab alone, for up to three pairs of endings. The values are those of the pair with the highest work of separation less the cost of its two cuts, which is the potential's less what the bare slabs gain in DFT.", "check_against_measurements": {"summary": "The works were compared with published values for 30 pairs. The 6 pairs of solid elements, whose values rest on estimated surface energies, were 0.27 J/m² off (root mean square), but the 24 of a metal on a carbide, nitride or boride, mostly measured as liquid drops and then raised by 28% (the median by which the solid metals' calculated surface energies exceed their liquids' measured surface tensions), were 1.3 J/m² too high on average, and their differences hardly beat predicting none (1.15 against 1.26 J/m²). The work functions of 41 faces, nearly all of elements, were 0.31 eV off, and 0.11 eV too low on average. Works between other compounds, and the distance, are unchecked. About a fifth of the library was added after this comparison: most of its magnets, ordered alloys and semimetals, every crystal of over 24 atoms, and those with Pr, Nd or a noble gas.", "properties": {"work of separation": {"bar": "missed, with an error in a change of 1.18 J/m², against a bar of 0.45 and 1.44 for predicting no change", "least_change_taken_as_resolved": "1.45 J/m²"}, "contact potential": {"bar": "missed, with an error in a change of 0.41 eV, against a bar of 0.30 and 0.82 for predicting no change", "least_change_taken_as_resolved": "0.45 eV"}}}, "warnings": ["Nothing tests how far the two crystals would react in time, or whether this interface could be grown. Other faces, endings or oxygen contents can give very different values."], "caution": "Some of these results are doubtful; see the notes after them.", "substrate": {"formula": "Y2C", "space_group": "R-3m", "lattice_lengths_A": [3.61, 3.61, 18.305], "face": "(10-14)", "cells_in_the_ending": 1, "outer_planes_before_relaxing": "Y₂C, Y₂C at 2.7 Å", "on_the_relaxed_bare_face": "each element's outermost atom lies at a depth of 0.0 Å for Y and 0.2 Å for C", "bare_work_function_eV": 2.86}, "film": {"formula": "ZrSiS", "space_group": "P4/nmm", "lattice_lengths_A": [3.544, 3.544, 8.116], "face": "(001)", "cells_in_the_ending": 1, "outer_planes_before_relaxing": "S, Zr at 0.9 Å", "on_the_relaxed_bare_face": "each element's outermost atom lies at a depth of 0.0 Å for S, 0.9 Å for Zr and 3.1 Å for Si", "note": "The lattice lengths are the unstrained crystal's, and the bare levels the strained film's.", "bare_work_function_eV": 4.83}, "fit": "2 cells of ZrSiS(001) on 1 of Y₂C(10-14), with [100] along [1-210], in 26.7 Å² and 39 atoms; the film is strained by +4.3% and +1.9% in the plane and −1.8% along its normal", "values": {"work_of_separation_J_per_m2": 1.5, "shortest_distance_across_A": 2.89, "contact_potential_eV": 1.97}, "standard_errors": {}, "definitions": {"work_of_separation_J_per_m2": "The energy to part the interface into two relaxed slabs, with the film still strained.", "shortest_distance_across_A": "The shortest distance between an atom of the substrate and one of the film.", "contact_potential_eV": "The film's work function less the substrate's, on the bare faces that join."}, "search": ["the learned potential PET-MAD, with D3's dispersion, relaxed 32 placings, and has a work of separation of 1.81 J/m² for this one", "Y₂C ends, before relaxing and in one cell of its face, in Y₂C, Y₂C at 2.7 Å", "ZrSiS ends, before relaxing and in one cell of its face, in S, Zr at 0.9 Å"], "other_endings": [], "bonding": "shortest distance across 2.89 Å (S–Y, the film's atom first); contacts within 1.17 times their covalent radii and 0.7 Å of both atoms' shortest: S–Y 15.0 per nm² at 2.89–3.00 Å", "structure": {"cell_A": [[3.61, 0.0, 0.0], [0.0, 7.39, 0.0], [0.0, 0.0, 40.32]], "symbols": "Y C Y Y C Y Y C Y Y C Y Y C Y S Zr Si Si Zr S S Zr Si Si Zr S S Zr Si Si Zr S S Zr Si Si Zr S", "substrate_atoms": 15, "positions_from_the_learned_potential_A": [[1.8, 6.11, 6.74], [3.61, 0.28, 6.98], [1.81, 1.99, 6.97], [0.0, 0.42, 9.38], [1.8, 2.12, 9.4], [3.61, 3.82, 9.48], [1.81, 2.16, 11.88], [3.61, 3.86, 11.98], [1.81, 5.56, 12.08], [0.0, 3.93, 14.5], [1.8, 5.58, 14.51], [3.61, 7.29, 14.55], [1.8, 5.87, 17.13], [3.61, 0.12, 16.81], [1.81, 1.64, 17.34], [1.81, 0.03, 33.58], [0.01, 5.57, 32.69], [0.0, 0.03, 30.55], [1.81, 5.57, 30.54], [1.81, 0.02, 28.41], [0.0, 5.57, 27.57], [1.81, 0.03, 25.62], [0.0, 5.57, 24.77], [0.0, 0.03, 22.64], [1.81, 5.57, 22.62], [1.81, 0.01, 20.53], [0.0, 5.54, 19.46], [1.81, 3.72, 33.58], [0.01, 1.87, 32.69], [0.0, 3.72, 30.55], [1.81, 1.87, 30.54], [1.81, 3.72, 28.41], [0.0, 1.87, 27.57], [1.81, 3.72, 25.62], [0.0, 1.87, 24.77], [0.0, 3.72, 22.63], [1.81, 1.88, 22.62], [1.81, 3.74, 20.51], [0.0, 1.9, 19.54]], "relaxed_positions_A": [[1.8, 6.11, 6.74], [3.61, 0.28, 6.98], [1.81, 1.99, 6.97], [0.0, 0.42, 9.38], [1.8, 2.12, 9.4], [3.61, 3.82, 9.48], [1.81, 2.16, 11.88], [3.61, 3.86, 11.98], [1.81, 5.56, 12.08], [0.0, 3.96, 14.48], [1.81, 5.62, 14.5], [3.61, 7.33, 14.56], [1.81, 5.86, 17.14], [3.61, 0.11, 16.83], [1.81, 1.65, 17.33], [1.81, 0.06, 33.69], [0.01, 5.6, 32.79], [0.0, 0.05, 30.66], [1.81, 5.59, 30.65], [1.81, 0.05, 28.51], [0.0, 5.59, 27.67], [1.81, 0.05, 25.72], [0.0, 5.6, 24.88], [0.0, 0.05, 22.71], [1.81, 5.59, 22.71], [1.81, 0.04, 20.62], [0.0, 5.57, 19.52], [1.81, 3.75, 33.69], [0.01, 1.9, 32.79], [0.0, 3.75, 30.66], [1.81, 1.9, 30.65], [1.81, 3.75, 28.51], [0.0, 1.9, 27.67], [1.81, 3.75, 25.72], [0.0, 1.9, 24.88], [0.0, 3.75, 22.71], [1.81, 1.9, 22.7], [1.81, 3.76, 20.61], [0.0, 1.94, 19.57]], "largest_force_eV_per_A": 0.025}, "notes_on_the_results": {"warnings": ["ZrSiS has few states at its Fermi level, which its faces, strain or doping can therefore move, and it's calculated without spin–orbit coupling."]}, "run_times": ["structure search with the learned potential PET-MAD and D3 (39 atoms): 95 s on 16 vCPUs (AMD EPYC).", "r²SCAN+rVV10 relaxation of a slab in our DFT code, 3 runs (15 to 39 atoms): 30 to 84 s each on 16 vCPUs (AMD EPYC, Intel Xeon).", "r²SCAN+rVV10 single point of a slab in our DFT code, 3 runs (15 to 39 atoms): 33 to 185 s each on 16 vCPUs (AMD EPYC, Intel Xeon)."]}